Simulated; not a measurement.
{"formula": "K6Br5F", "space_group": "C2/m", "property": "spin–orbit splittings at the band edges", "method": {"name": "r²SCAN with spin–orbit coupling", "program": "dft", "known_error": "In our tests on 11 semiconductors with no atom heavier than tellurium, r²SCAN's split-off energies were typically 5% under the measured ones (in Carrier and Wei, arXiv:cond-mat/0403409), while its gaps are usually too narrow, and its spin splittings have had only one test against measurement (Sakano et al., arXiv:1205.3005)."}, "notes": ["The bands, and so the gap, were made self-consistent with spin–orbit coupling, with no atom moved.", "The crystal has an inversion, which with time reversal keeps every level twofold, so no band's spins are split.", "The remaining notes are on the crystal's structure and ground state.", "The gap of a halide in r²SCAN+rVV10 is typically 25 to 35% too narrow, by our tests."], "structure": {"cell": {"a": 7.797, "b": 13.476, "c": 7.753, "beta": 109.71}, "sites": [["K", "4i", 0.2794, 0, 0.7308], ["K", "8j", 0.2278, 0.349, 0.731], ["Br", "2a", 0, 0, 0], ["Br", "4g", 0, 0.3257, 0], ["Br", "4h", 0, 0.1656, 0.5], ["F", "2d", 0, 0.5, 0.5]], "relaxed_in": "r²SCAN+rVV10", "starting_structure": "a calculated one from the Alexandria database"}, "values": {"r²SCAN_gap_without_the_coupling_eV": 5.02, "r²SCAN_gap_with_the_coupling_eV": 4.87, "valence_top_at": "Γ", "conduction_bottom_at": "Γ", "valence_spin_splitting_meV": 0, "valence_spin_splitting_coefficient_α_eV_Å": 0, "conduction_spin_splitting_meV": 0, "conduction_spin_splitting_coefficient_α_eV_Å": 0}, "ground_state": {"method": "r²SCAN+rVV10", "program": "dft", "energy_above_hull_meV_per_atom": 46, "magnetic_order": "none"}, "notes_on_the_results": {"notes": ["Without the coupling, the valence edge at Γ has three levels within 51 meV. With it, the second pair of levels there lies 43 meV lower than the first, and the third 436 meV lower. The closest fit to one threefold level has a split-off energy of 413 meV. That doesn't count as a value, since without the coupling another level lies 390 meV lower, and the coupling here may be strong enough to mingle the two.", "Without the coupling, the conduction edge isn't a threefold level that lies clear of the other bands, so it gets no split-off energy."]}, "run_times": {"this_property": ["r²SCAN single point (12 atoms, 3×3×3 k-mesh): 9 s on 4 vCPUs (Intel Xeon).", "r²SCAN single point (12 atoms, 5×5×5 k-mesh): 9 s on 16 vCPUs (Intel Xeon).", "r²SCAN single point with band energies (12 atoms, 3×3×3 k-mesh, bands at 80 k-points): 9 s on 16 vCPUs (Intel Xeon).", "r²SCAN single point with band energies (12 atoms, 3×3×3 k-mesh, bands at 5 k-points): 12 s on 4 vCPUs (Intel Xeon).", "r²SCAN+SOC single point with band energies (12 atoms, 3×3×3 k-mesh, with a search for the band edges over many further k-points): 16 s on 16 vCPUs (Intel Xeon).", "Together these used 10 vCPU-minutes."]}}